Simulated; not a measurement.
{"formula": "Na3PuI6", "space_group": "C2", "property": "relaxed structure and formation energy", "method": {"name": "r²SCAN+U (U = 1 eV on Pu)", "program": "dft", "known_error": "On 18 oxides and halides of Np and Pu in our tests, each left out of the fit of its elements' energies, it missed measured formation enthalpies by 0.04 eV per atom on average, but, partly against estimated enthalpies, it put some halides 0.05 to 0.27 too low."}, "notes": ["A learned potential took the relaxation's first steps, and DFT finished it. No distortion of lower symmetry was looked for, except any that an order of spins or orbitals brings, so the crystal may be unstable against one.", "The values with spin–orbit coupling rest on a further run, with no atom moved and the spins started along c. All the others leave it out.", "The hull is built from a list of measured and predicted phases of these elements, in the same method. Most of those were relaxed by a learned potential and then loosely by DFT, which in a few left the potential's cell as it was.", "The energies of the metals with a U, and of O₂, F₂ and Cl₂, each have a shift that is fitted to measured formation enthalpies.", "The density takes Pu's mass number as 244.", "A label such as Na1 counts that element's sites, in the structure's order.", "The formation energy is relative to bcc Na, Pu's fitted energy and solid I₂.", "Our list of phases has no other structure of this formula, so none was compared.", "The moments on plutonium are the spins alone, without the orbital moment, which opposes the spin and is usually as large or larger. The real moments on plutonium, and their order, may be quite different, or they may vanish. With five 5f electrons plutonium's real moment is about 1 μB at most, and with six it is zero, so a larger spin here doesn't mean a larger real moment.", "Plutonium has no stable isotope, so this crystal is radioactive.", "The formation energy isn't corrected for spin–orbit coupling.", "In our tests on NpO₂ and PuO₂, the gap in r²SCAN+U was 0.9 to 1.4 eV too narrow (against the measured gaps in McCleskey et al., J. Appl. Phys. 113, 013515, 2013).", "r²SCAN+U can choose the wrong magnetic order, or give one to a crystal that really has none."], "caution": "Some of these results are doubtful; see the notes after them.", "values": {"formation_energy_eV_per_atom": -1.483, "energy_above_hull_meV_per_atom": 3, "band_gap_eV": 1.75, "gap_is_direct": false, "least_direct_gap_eV": 1.82, "density_g_per_cm3": 4.44, "volume_Å3_per_atom": 40.21, "magnetic_order": "ferromagnetic", "kind_of_order_is_decided_in_this_method": false, "net_moment_μB_per_formula_unit": 5.0, "band_gap_with_spin_orbit_eV": 1.67, "dimensions_of_bonding": 3, "is_polar": true, "nearest_neighbours_Å": {"Pu–I": 3.12, "Na–I": 3.2}, "neighbours": {"Na1, Na2 and Na3": "6 I at 3.20 to 3.28 Å [NaI₆ octahedron, angles 86 to 93°]", "Pu": "6 I (2 at 3.12 and 4 at 3.13 Å) [PuI₆ octahedron]", "I1, I2 and I3": "1 Pu at 3.12 to 3.13 Å and 3 Na at 3.20 to 3.28 Å"}, "lowest_mixture_of_other_formulas": [{"formula": "NaI", "space_group": "Fm-3m", "share_of_atoms": 0.6, "formation_energy_eV_per_atom": -1.484, "structure_is_from": "the Materials Project"}, {"formula": "PuI3", "space_group": "R-3", "share_of_atoms": 0.4, "formation_energy_eV_per_atom": -1.49, "structure_is_from": "Alexandria"}], "energy_above_that_mixture_meV_per_atom": 3}, "structure": {"cell": {"a": 7.931, "b": 13.654, "c": 7.897, "beta": 109.85}, "sites": [["Na", "2a", 0, 0, 0], ["Na", "2a", 0, 0.3341, 0], ["Na", "2b", 0, 0.8356, 0.5], ["Pu", "2a", 0, 0.6656, 0], ["I", "4c", 0.2394, 0.8281, 0.2452], ["I", "4c", 0.2413, 0.6688, 0.7603], ["I", "4c", 0.2454, 0.5032, 0.2409]], "relaxed_in": "r²SCAN+U (U = 1 eV on Pu)", "before_relaxation": {"source": "a calculated one, made by putting other elements into a structure from the Materials Project or the Crystallography Open Database and relaxing it with the learned potential PET-OMat", "space_group": "C2", "cell": {"a": 8.03, "b": 13.766, "c": 7.981, "beta": 109.93}, "sites": [["Na", "2a", 0, 0, 0], ["Na", "2a", 0, 0.3335, 0], ["Na", "2b", 0, 0.8359, 0.5], ["Pu", "2a", 0, 0.6645, 0], ["I", "4c", 0.234, 0.8262, 0.2424], ["I", "4c", 0.2384, 0.6693, 0.7639], ["I", "4c", 0.2423, 0.504, 0.2368]]}}, "notes_on_the_results": {"notes": ["Through their 6 I, Na1 and Na2 each share edges with 5 Na and 3 Pu, and corners with 2 Na (Na–I–Na 176°). Through its 6 I, Na3 shares edges with 4 Na and 2 Pu, and corners with 4 Na (Na–I–Na 176°) and 2 Pu. Through its 6 I, Pu shares edges with 8 Na, and corners with 2 Na.", "The magnetic order is undecided, since the lowest states are too close to rank with confidence. The spins lie 7.9 Å or more apart and hardly couple, so they would be paramagnetic at all but the lowest temperatures.", "The gap depends on the order: in r²SCAN+U and on the same k-points, another state, with opposed spins and no net moment, has a gap that is 0.12 eV wider.", "Occupations of the f shells' natural orbitals, out of 1 for each spin, with U = 1 eV on Pu: Pu, majority 1.00 × 5, 0.09, 0.08 and minority 0.04 × 2, 0.03, 0.01 × 3, 0.00. These 5f orbitals are found without spin–orbit coupling, which would mix them, so the real states are combinations of them.", "The electrons with a U may settle in several states, and this is the lowest that a search found in this cell. The orbitals with a U have less symmetry than the starting structure, and the atoms were free to follow.", "The band gap is indirect, from Γ to the zone-boundary point k = (0.5, 0.5, 0). Both edges of the gap belong to the majority spin. The least direct gap within one spin lies at Γ. Here k is in the reciprocal axes of the conventional cell."]}, "run_times": {"relaxation_and_ground_state": ["r²SCAN+U single point, 9 runs (10 atoms, spin-polarised): from 62 s (18 k-points, light settings) to 3.2 min (3×3×3 k-mesh) on 4 vCPUs (Intel Xeon), summing to 19 min.", "r²SCAN+U single point, 6 runs (spin-polarised, light settings): from 28 s (10 atoms, 48 k-points) to 82 s (20 atoms, 18 k-points) on 16 vCPUs, summing to 4.3 min.", "r²SCAN+U search for the lowest filling of the orbitals, 2 runs (10 atoms, 8 k-points, spin-polarised, light settings): 40 s to 5.1 min each on 4 vCPUs (Intel Xeon).", "r²SCAN+U relaxation, 5 runs (spin-polarised): from 3.6 min (10 atoms, 3×3×3 k-mesh, 8 steps) to 12 min (10 atoms, 120 k-points, 2 steps) on 16 vCPUs (Intel Xeon), summing to 37 min.", "r²SCAN+U single point with band energies, 3 runs (10 atoms, spin-polarised): from 56 s (3×3×3 k-mesh, bands at 18 k-points) to 6.3 min (120 k-points, bands at 126 k-points) on 16 vCPUs (Intel Xeon), summing to 9.8 min.", "r²SCAN+U+SOC single point with band energies (10 atoms, 3×3×3 k-mesh, bands at 18 k-points): 8.2 min on 16 vCPUs (Intel Xeon).", "Together these used 17 vCPU-hours."]}}